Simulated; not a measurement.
{"title": "Selective deposition: MoOCl₄ [tetrachlorooxomolybdenum] on a layer of the inhibitor Hacac [acetylacetone (enol)] on amorphous Al₂O₃ with 7.2 OH per nm²", "layer": {"each_molecule_binds_by": "Hacac + OH* → C₅H₇O₂* + H₂O", "molecules_in_the_full_cell": 4, "molecules_per_nm2": 3.6, "note": "The layer is taken as given here, whether or not it would form and last at a process's temperature."}, "notation": "A star marks what is bound to the surface, and an inhibitor's group is written as its formula in square brackets.", "series": [{"series": "Selective deposition: MoOCl₄ [tetrachlorooxomolybdenum] on a layer of Hacac [acetylacetone (enol)] on each surface", "what_changes": "the surface"}, {"series": "Selective deposition: each precursor on a layer of Hacac [acetylacetone (enol)] on amorphous Al₂O₃ with 7.2 OH per nm²", "what_changes": "the precursor"}, {"series": "Selective deposition: MoOCl₄ [tetrachlorooxomolybdenum] on a layer of each inhibitor on amorphous Al₂O₃ with 7.2 OH per nm²", "what_changes": "the inhibitor"}], "method": {"slab": "The slab was cut from a glass that the learned potential PET-MAD-S 1.6 quenched from the melt, and that r²SCAN+rVV10 relaxed to zero stress. Its lower part is held, and carries three split water molecules. That potential placed the water, and annealed the slab, and r²SCAN+rVV10 then chose among several forms. Learned potentials proposed the layer's packing. For this record DFT relaxed all but the 52 held atoms of the slab's 159 (Al₃₆C₂₀H₃₈O₆₅), in a periodic cell of 10.36 by 10.70 Å at 90° (1.11 nm²) that is 30 Å high. Those atoms and that height are the full layer's.", "dft": "Plane-wave PAW DFT, with a cutoff of 540 eV (around which the plane waves fade out), the Γ point alone, Gaussian smearing of 0.01 eV and a dipole correction. Each gas is one molecule in a box, at the same cutoff. Structures were converged on r²SCAN+rVV10's own forces, to 0.05 eV/Å, or at worst 0.1, unless a doubt says otherwise, by our optimiser, in which a learned potential only chooses the next point. Each energy is then a single point with a search for lower electronic states, magnetic ones included. The values in HSE06-D3(BJ), optB88-vdW and rev-vdW-DF2 are such single points on r²SCAN+rVV10's structures, and not those methods' own minima or saddles.", "search": "The structures were proposed by the potential PET-MAD (PET-MAD-S 1.6, learned from r²SCAN without spin), with D3(BJ) added. For binding, the whole precursor was dropped on the layer from up to 32 starts, and the lowest were briefly annealed with the layer. A reaction's own start counts as bound too, unless the potential's way in to it has a hump that would hinder it. A lower start behind such a hump is noted, or listed as a reaction if it binds by over 1.8 eV. Each search's energies count from the lowest, in DFT, of a few forms of the layer alone, among them any lower one that it had itself made. These reactions were searched, unless a note says otherwise: the sort that is fastest on the clean face and up to two others, at the roomiest places that the layer leaves, and the likeliest of a few sorts of attack on the inhibitor. For each, the precursor was lowered into the layer from up to 32 starts, held with its bonds half made, and annealed. The lowest structures were climbed to saddles, or scanned along those bonds. Where the top was low, the precursor was also drawn back out by stages, to look for a higher point on its way in. DFT then converged the best path's top and its products, but didn't follow the path between them. A saddle has a negative curvature in DFT along the reacting bonds, and may have soft unstable motions besides. Where none was reached, the top is a structure that springs held, without the springs' energy, which can lie above or below the true saddle. Where the way in has a top too, the values are for the one whose free energy at 500 K is estimated to be higher, and each rate takes whichever is higher by its own method and temperature. One search or more was repeated with springs that keep the face's reacting atoms or the attacked inhibitor in place, as its first path had strayed. That can also bar a real path, such as one that pulls an atom out of the face. A second learned potential also annealed some of the best structures, and its structure is used where DFT found that clearly lower. A lower pose or path, or another reaction altogether, may exist.", "warnings": "The optimiser's points go through the program's interface for dynamics, which can warn of a trajectory's energy whenever the search jumps to an unrelated structure. A real change of electronic state at a given structure shows against its single point, and is then listed as a doubt.", "states": "All of these are r²SCAN+rVV10's, unless a key names another method. An atom's number is its place in the cell, and a bonded neighbour is any atom within about 1.3 times the sum of the covalent radii, which at a saddle can be a mere contact. Energies count from the surface before the step, with any arriving gas far away. Atoms' moments are Hirshfeld's. A slab's gap and edges are those of the whole thin slab at its k-points, surface states and underside included, so they aren't the material's own. The dipole is the whole cell's, and is positive where its positive end is on top. The room above a site is the mean distance to the inhibitors' nearest heavy atom from points 1.5, 3 and 4.5 Å above it, each counted up to 6 Å. Positions are those of the precursor and the atoms that hold it, with the vacuum along +z.", "rates": "Rates are by transition-state theory, from each named method's energies on r²SCAN+rVV10's structures, with a value for each temperature. The spread is the range of the methods' logarithms. rev-vdW-DF2 and optB88-vdW are close kin, so their agreement shows little. Gases are ideal, with their translation, rigid rotation, symmetry number and spin. Vibrations from the clean face are r²SCAN+rVV10's harmonic ones for the same sort of state without the inhibitor, so they leave out any entropy that crowding takes. Estimated vibrations come from a rule of ours, which turns a gas's rigid motions into soft vibrations and is fitted to calculated ones, so their prefactors are only typical ones. On 919 calculated states, most of them outside that fit, it misses the free energy's thermal part by 12% on average (about 13-fold in a rate at 280 °C), and by far more with bulky ligands, so it's shifted to match a like calculated state where there is one. Every site is taken to cover 0.2 nm², to match the calculated one, to ignore its neighbours and to trap each molecule that strikes it while it's empty. Desorption follows from that by detailed balance. “At once” marks a constant over kT/h, about 10¹³ s⁻¹, where this theory fails and no spread is given. A reaction's rate is how fast an unreacted site is converted for good, if that were its only reaction. A product can fall back until its by-product leaves, or until a further step uses it up, which is assumed to take a second. Only the time that a site spends unreacted is counted, so a rate can exceed that step's. The rate includes the wait for a molecule, so it can't exceed the collisions, and methods that all reach that limit may still differ on the barrier. Tunnelling, other conformers and a weakly bound molecule's free gliding are left out, so the spread isn't the whole error. These are single steps on an ideal face, and not rates of growth."}, "known_errors": ["This method's transition states missed our check against measurements: r²SCAN+rVV10 put 18 of 19, mostly of small molecules on silicon and metals, lower against the gas than experiments do, and was off by 0.38 eV on average (76% of their mean size, or 3.7 decades in a rate at 250 °C), and rev-vdW-DF2 by 0.30 eV (59%). A second check judged r²SCAN+rVV10's mean errors by pass marks that we fixed beforehand. Its measurements are mostly of small molecules, and its desorptions mostly of weakly bound ones, near 200 K. The 55 free-energy barriers to desorption from metals were 22% off, mostly too high, which passes, but is no better than guessing one value for all (rev-vdW-DF2 was 30% off, mostly too low, and misses). Without Au and Ag r²SCAN+rVV10's error is 32%, which would miss. The 31 on bare oxides and graphite were 18% off, which passes (rev-vdW-DF2 was 29% off, and misses). The 20 prefactors of desorption were 1.5 decades off, mostly too high, which only just passes, but is no better than guessing one value for all. The 16 free-energy barriers to a first reaction on metals were 26% off, mostly too low, which misses (rev-vdW-DF2 was 26% off, mostly too low, and misses). The 14 free-energy barriers to a layer's decomposition on metals were 51% off, mostly too high, which misses, and is no better than guessing one value for all (rev-vdW-DF2 was 50% off, and misses). The worst was four times too high, in a perfect layer that left its fragments no free site, and 3 more layers gave no value. The 10 chances that a precursor reacts at a collision were 4.2 decades off, too high in 8, which misses, and is no better than guessing one value for all (rev-vdW-DF2 was 4.0 decades off, too high in 8, and misses). About half of those references are our estimates from the dose that saturates a face, whereas the calculation is for its best site. The 12 chances that H₂ or CH₄ reacts at a collision with a metal were 1.6 decades off, too high in 12, which passes (rev-vdW-DF2 was 1.0 decades off, too high in 10, and passes). The 43 full layers' densities were 27% off, which misses. On metals the outcome was right for 42 of 43 molecules that react on heating, and 18 of 27 that leave whole, which misses. Another 5 of its slowest cases hadn't ended. No rate was checked for a precursor of Mo, Ru or Hf, on a native oxide, or for any precursor on a layer.", "The layer is one packing in a small periodic cell, on an ideal slab, and a missing molecule repeats in every cell. A real layer has a range of gaps, and boundaries and dirt, and can spread aside to make room. A co-reactant can also change it, as by hydrolysing a silane's remaining ligands. So these numbers don't say whether a real film grows. No barrier in a layer has been checked against a measurement.", "Forty cases on layers were searched again, from another seed and with twice the effort. In r²SCAN+rVV10, 76 bound states moved by 0.06 eV on average (5% of the binding), and three were lower by 0.2 to 0.9 eV. 126 reactions' tops moved by 0.15 eV (13% of their mean distance from the gas's level): 12 were lower by 0.2 to 1.3 eV, and 14 higher by 0.2 to 1.0. So the fastest rate at 250 °C moved over a hundredfold on 17 of 75 faces. Both searches share their potentials and their rules for sites, and can miss the same path.", "Outside the rates, energies are electronic ones, extrapolated to no smearing, with no zero-point, thermal or entropy terms and no spin–orbit coupling. They hold for this slab and coverage, and the slab's size wasn't varied for this case.", "These are calculated steps on ideal slabs, and no forecast of whether or where a film grows, even where the methods agree. A rule that we built on such steps called 22 of 50 published cases of selective deposition rightly (44%), where always saying “no selectivity” gets 25.", "The Al₂O₃ slab isn't in its lowest form. The values here count from the slab as it was prepared, unless they say otherwise."], "doubts": ["This is one patch of 1.1 nm² of one glass, whose sites differ from each other and from other patches'."], "on_the_full_layer": {"the_layer_alone": {"room_above_the_roomiest_site_Å": 2.6, "gap_eV": {"r²SCAN+rVV10": 2.84, "HSE06-D3(BJ)": 3.72}, "band_edges_from_the_vacuum_eV": {"r²SCAN+rVV10": {"highest_filled": -4.69, "lowest_empty": -1.85}, "HSE06-D3(BJ)": {"highest_filled": -5.14, "lowest_empty": -1.42}}, "dipole_e_Å": 0.87}, "binding": {"doubts": ["Some of these results are doubtful; see the notes after them."], "value": {"quantity": "adsorption energy of the whole precursor, which is negative where it binds", "eV": {"r²SCAN+rVV10": -0.93, "HSE06-D3(BJ)": -1.02, "optB88-vdW": -1.06, "rev-vdW-DF2": -0.78}, "agreement": "The slab's 4 methods with dispersion agree on the sign, and span 0.28 eV, or 30% of r²SCAN+rVV10's value."}, "held_by": "the charge that it has traded with the surface, with no bond or hydrogen bond, going by distances", "shortest_distances_Å": {"its Cl to an inhibitor's H": 2.9}, "height_of_its_Mo_above_the_undisturbed_layer's_highest_heavy_atom_Å": 1.1, "bader_charge_of_the_bound_molecule_e": -0.54, "notes_on_the_results": {"doubts": ["The bound precursor is partly or wholly an ion, with no bond to the face or the layer. Such ions repel, so this binding holds only for about one to a cell, and doesn't show that they would fill the sites."]}}, "reactions": [{"sort": "exchange of its Cl with the face's O–H", "equation": "O–H* + MoOCl₄ → O–MoOCl₃* + HCl"}, {"sort": "an attack at the O that anchors the inhibitor, with a ligand going to the face's Al", "equation": "[C₅H₇O₂]* + MoOCl₄ → Cl* + [C₅H₇O₂]MoOCl₃*", "outcome": "DFT converged a saddle. On the way in between the inhibitors, the potential found no hump that lay above both its own top of the reaction and a level 1.1 eV under the gas.", "doubts": ["Some of these results are doubtful; see the notes after them."], "values": [{"quantity": "energy of the saddle, from the layer and the gas apart", "eV": {"r²SCAN+rVV10": 2.19, "HSE06-D3(BJ)": 2.21, "optB88-vdW": 2.1, "rev-vdW-DF2": 2.37}, "agreement": "The slab's 4 methods with dispersion agree on the sign, and span 0.27 eV, or 12% of r²SCAN+rVV10's value."}, {"quantity": "barrier, from the bound precursor to the saddle", "eV": {"r²SCAN+rVV10": 3.12, "HSE06-D3(BJ)": 3.23, "optB88-vdW": 3.15, "rev-vdW-DF2": 3.15}, "agreement": "The slab's 4 methods with dispersion span 0.11 eV, or 4% of r²SCAN+rVV10's value."}, {"quantity": "reaction energy with all the products on the surface, from the layer and the gas apart", "eV": {"r²SCAN+rVV10": -1.19, "HSE06-D3(BJ)": -1.3, "optB88-vdW": -1.29, "rev-vdW-DF2": -1.11}, "agreement": "The slab's 4 methods with dispersion agree on the sign, and span 0.19 eV, or 16% of r²SCAN+rVV10's value."}], "states": [{"state": "the reaction's top", "energy_eV": 2.19, "lengths_Å": {"Mo160–O148": 2.59, "Cl162–Al83": 2.78, "Mo160–Cl162": 2.4, "O148–Al83": 2.17}, "height_of_its_Mo_above_the_undisturbed_layer's_highest_heavy_atom_Å": -0.8, "other_changes_among_the_surface's_own_bonds": "Al63–O106 and Al74–O78 formed", "bonded_neighbours_Å": {"Al83": "O76 1.82, O152 1.83, O99 1.86, O86 1.91, O148 2.17, Cl162 2.78", "O148": "C147 1.29, Al83 2.17", "Mo160": "O161 1.66, Cl163 2.26, Cl164 2.37, Cl165 2.39, Cl162 2.40", "Cl162": "Mo160 2.40, Al83 2.78"}, "bader_charges_e": {"Al83": 2.59, "O148": -1.28, "Mo160": 2.3, "Cl162": -0.58}, "moments_muB": {"cell": 0.0, "Mo160": -0.46, "C121": 0.22}, "gap_eV": {"r²SCAN+rVV10": 0.11, "HSE06-D3(BJ)": 0.33}, "dipole_e_Å": -0.1}, {"state": "the products on the surface", "energy_eV": -1.19, "lengths_Å": {"Mo160–O148": 2.16, "Cl162–Al83": 2.15, "Mo160–Cl162": 4.11, "O148–Al83": 7.18}, "height_of_its_Mo_above_the_undisturbed_layer's_highest_heavy_atom_Å": 0.8, "other_changes_among_the_surface's_own_bonds": "Al83–O152 parted", "bonded_neighbours_Å": {"Al83": "O76 1.76, O86 1.79, O99 1.80, Cl162 2.15", "O148": "C147 1.26, Mo160 2.16", "Mo160": "O161 1.66, O152 2.01, O148 2.16, Cl163 2.31, Cl165 2.31, Cl164 2.34", "Cl162": "Al83 2.15"}, "bader_charges_e": {"Al83": 2.56, "O148": -1.21, "Mo160": 2.53, "Cl162": -0.82}, "gap_eV": {"r²SCAN+rVV10": 0.19, "HSE06-D3(BJ)": 0.53}, "dipole_e_Å": 0.43}], "notes_on_the_results": {"doubts": ["Its saddle wasn't followed down to the reactants and the products.", "Its product is a neutral MoC₅H₇O₃Cl₃ with no bond to the face or the layer, which could desorb. That wasn't calculated, so its rate isn't that of anything's staying, and leaves out any escape before that product falls back."]}}], "not_searched": ["The clean face's reaction MoOCl₄ → MoOCl₃* + Cl* wasn't searched here."], "rates": {"celsius": [250, 400, 550], "gas_pressure_Pa": 10, "log10_collisions_with_a_site_per_second": [4.2, 4.1, 4.1], "the_whole_molecule": {"vibrations": "estimated", "entropy_of_adsorption_J_per_mol_K_at_400_C_and_1_bar": -166, "desorption": {"log10_prefactor_per_second_at_400_C": 16.6, "arrhenius_activation_energy_eV_at_400_C": {"r²SCAN+rVV10": 0.78, "rev-vdW-DF2": 0.64, "optB88-vdW": 0.91, "HSE06-D3(BJ)": 0.87}, "log10_rate_constant_per_second": {"r²SCAN+rVV10": [9.0, 10.7, 11.8], "rev-vdW-DF2": [10.4, 11.8, 12.6], "optB88-vdW": [7.8, 9.8, 11.0], "HSE06-D3(BJ)": [8.1, 10.1, 11.2], "spread": [2.6, 2.0, 1.6]}}, "log10_share_of_sites_taken_if_it_did_not_react": {"r²SCAN+rVV10": [-4.9, -6.6, -7.7], "rev-vdW-DF2": [-6.2, -7.7, -8.6], "optB88-vdW": [-3.6, -5.7, -6.9], "HSE06-D3(BJ)": [-4.0, -5.9, -7.2], "spread": [2.6, 2.0, 1.7]}}, "reactions": [{"equation": "O–H* + MoOCl₄ → O–MoOCl₃* + HCl"}, {"equation": "[C₅H₇O₂]* + MoOCl₄ → Cl* + [C₅H₇O₂]MoOCl₃*, where the inhibitor's group is in square brackets", "vibrations": "estimated", "over_its_transition_state_from_the_bound_molecule": {"log10_prefactor_per_second_at_400_C": 12.3, "log10_rate_constant_per_second": {"r²SCAN+rVV10": [-17.4, -10.8, -6.6], "rev-vdW-DF2": [-17.7, -11.0, -6.8], "optB88-vdW": [-17.7, -11.1, -6.8], "HSE06-D3(BJ)": [-18.5, -11.6, -7.3], "spread": [1.1, 0.8, 0.7]}}, "log10_rate_per_site_per_second_if_it_were_the_only_reaction": {"r²SCAN+rVV10": [-22.2, -17.4, -14.3], "rev-vdW-DF2": [-23.9, -18.7, -15.4], "optB88-vdW": [-21.4, -16.7, -13.7], "HSE06-D3(BJ)": [-22.5, -17.6, -14.4], "spread": [2.5, 2.0, 1.7]}}]}}, "on_the_layer_with_one_molecule_missing": {"the_layer_alone": {"room_above_the_roomiest_site_Å": 3.0, "gap_eV": {"r²SCAN+rVV10": 3.04, "HSE06-D3(BJ)": 4.13}, "band_edges_from_the_vacuum_eV": {"r²SCAN+rVV10": {"highest_filled": -4.82, "lowest_empty": -1.78}, "HSE06-D3(BJ)": {"highest_filled": -5.51, "lowest_empty": -1.37}}, "dipole_e_Å": 0.96}, "binding": {"value": {"quantity": "adsorption energy of the whole precursor, which is negative where it binds", "eV": {"r²SCAN+rVV10": -0.76, "HSE06-D3(BJ)": -0.71, "optB88-vdW": -0.93, "rev-vdW-DF2": -0.66}, "agreement": "The slab's 4 methods with dispersion agree on the sign, and span 0.27 eV, or 36% of r²SCAN+rVV10's value."}, "held_by": "no bond or hydrogen bond, going by distances", "shortest_distances_Å": {"its Cl to an inhibitor's H": 2.65}, "height_of_its_Mo_above_the_undisturbed_layer's_highest_heavy_atom_Å": 0.4, "bader_charge_of_the_bound_molecule_e": -0.4, "notes": ["HSE06-D3(BJ)'s values are less sure, since the program warned of the bound precursor (gap may close)."], "notes_on_the_results": {"doubts": ["The precursor binds less strongly here than on the full layer. That layer's pose was tried here too, less the missing molecule, and did worse than there."]}}, "reactions": [{"sort": "exchange of its Cl with the face's O–H", "equation": "O–H* + MoOCl₄ → O–MoOCl₃* + HCl"}, {"sort": "an attack at the O that anchors the inhibitor, with a ligand going to the face's Al", "equation": "[C₅H₇O₂]* + MoOCl₄ → Cl* + [C₅H₇O₂]MoOCl₃*", "outcome": "Its products didn't keep their bonds as DFT relaxed them."}], "not_searched": ["The clean face's reaction MoOCl₄ → MoOCl₃* + Cl* wasn't searched here."], "rates": {"celsius": [250, 400, 550], "gas_pressure_Pa": 10, "log10_collisions_with_a_site_per_second": [4.2, 4.1, 4.1], "the_whole_molecule": {"vibrations": "estimated", "entropy_of_adsorption_J_per_mol_K_at_400_C_and_1_bar": -166, "desorption": {"log10_prefactor_per_second_at_400_C": 16.6, "arrhenius_activation_energy_eV_at_400_C": {"r²SCAN+rVV10": 0.61, "rev-vdW-DF2": 0.51, "optB88-vdW": 0.79, "HSE06-D3(BJ)": 0.57}, "log10_rate_constant_per_second": {"r²SCAN+rVV10": [10.7, 12.0, 12.8], "rev-vdW-DF2": [11.6, 12.7, "at once"], "optB88-vdW": [9.0, 10.7, 11.7], "HSE06-D3(BJ)": [11.1, 12.3, 13.1], "spread": [2.6, 2.0, null]}}, "log10_share_of_sites_taken_if_it_did_not_react": {"r²SCAN+rVV10": [-6.5, -7.9, -8.8], "rev-vdW-DF2": [-7.5, -8.6, -9.4], "optB88-vdW": [-4.8, -6.6, -7.7], "HSE06-D3(BJ)": [-6.9, -8.2, -9.0], "spread": [2.7, 2.0, 1.7]}}, "reactions": [{"equation": "O–H* + MoOCl₄ → O–MoOCl₃* + HCl"}]}}, "run_times": ["annealing of the layer with the learned potential PET-MAD and D3(BJ), 2 runs (147 to 159 atoms): 314 to 582 s each on 16 vCPUs (AMD EPYC, Intel Xeon).", "search for the precursor's poses on the layer with the learned potential PET-MAD and D3(BJ), 2 runs (153 to 165 atoms): 525 to 1,257 s each on 16 vCPUs (AMD EPYC, Intel Xeon).", "search for the precursor's reaction in the layer with the learned potential PET-MAD and D3(BJ), 6 runs (153 to 165 atoms): 3,426 to 6,404 s each on 16 vCPUs (AMD EPYC, Intel Xeon).", "r²SCAN+rVV10 relaxation of a molecule in the DFT code, with the learned potential PET-MAD choosing the steps, 2 runs (2 to 6 atoms): 15 to 19 s each on 8 vCPUs (AMD EPYC).", "r²SCAN+rVV10 single point of a molecule in the DFT code, with a search for lower electronic states, 2 runs (2 to 6 atoms): 16 to 23 s each on 8 vCPUs (AMD EPYC).", "r²SCAN+rVV10 relaxation, with the learned potential PET-MAD choosing the steps, 23 runs (147 to 165 atoms): 28 to 2,263 s each on 16 vCPUs (AMD EPYC, Intel Xeon).", "anneals by molecular dynamics, and relaxations with a learned potential, and not DFT, 8 runs (153 to 165 atoms): 41 to 178 s each on one shared H100.", "r²SCAN+rVV10 single point, with a search for lower electronic states, 19 runs (147 to 165 atoms): 62 to 1,454 s each on 16 vCPUs (AMD EPYC, Intel Xeon).", "r²SCAN+rVV10 held relaxation, with the learned potential PET-MAD choosing the steps (165 atoms): 54 s on 16 vCPUs (AMD EPYC).", "r²SCAN+rVV10 search for a saddle in the DFT code, with the learned potential PET-MAD choosing the steps, 4 runs (153 to 165 atoms): 113 to 1,449 s each on 16 vCPUs (AMD EPYC, Intel Xeon).", "rev-vdW-DF2 single point, with a search for lower electronic states, 2 runs (147 to 159 atoms): 38 to 45 s each on 16 vCPUs (AMD EPYC).", "optB88-vdW single point, with a search for lower electronic states, 2 runs (147 to 159 atoms): 50 to 54 s each on 16 vCPUs (AMD EPYC).", "HSE06-D3(BJ) single point, with a search for lower electronic states (159 atoms): 245 s on 16 vCPUs (AMD EPYC).", "rev-vdW-DF2 single point of a molecule in the DFT code, with a search for lower electronic states, 2 runs (2 to 6 atoms): 15 to 56 s each on 8 vCPUs (AMD EPYC, Intel Xeon).", "optB88-vdW single point of a molecule in the DFT code, with a search for lower electronic states, 2 runs (2 to 6 atoms): 11 to 19 s each on 8 vCPUs (AMD EPYC).", "HSE06-D3(BJ) single point of a molecule in the DFT code, with a search for lower electronic states, 2 runs (2 to 6 atoms): 14 to 29 s each on 8 vCPUs (AMD EPYC).", "rev-vdW-DF2 single points on 6 structures in the DFT code, with a search for lower electronic states, 2 runs (153 to 165 atoms): 319 to 1,057 s each on 16 vCPUs (AMD EPYC, Intel Xeon).", "optB88-vdW single points on 6 structures in the DFT code, with a search for lower electronic states, 2 runs (153 to 165 atoms): 409 to 1,037 s each on 16 vCPUs (AMD EPYC, Intel Xeon).", "HSE06-D3(BJ) single points on 6 structures in the DFT code, with a search for lower electronic states, 2 runs (153 to 165 atoms): 95 to 135 s each on one H100.", "HSE06-D3(BJ) single point, with a search for lower electronic states (147 atoms): 13 s on one H200."]}